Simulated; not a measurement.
{"formula": "SrPb2Br6", "space_group": "C2/m", "property": "spin–orbit splittings at the band edges", "method": {"name": "r²SCAN with spin–orbit coupling", "program": "dft", "known_error": "In our tests on 11 semiconductors with no atom heavier than tellurium, r²SCAN's split-off energies were typically 5% under the measured ones (in Carrier and Wei, arXiv:cond-mat/0403409), while its gaps are usually too narrow, and its spin splittings have had only one test against measurement (Sakano et al., arXiv:1205.3005)."}, "notes": ["The bands, and so the gap, were made self-consistent with spin–orbit coupling, with no atom moved.", "The crystal has an inversion, which with time reversal keeps every level twofold, so no band's spins are split.", "Coordinates of k are in the reciprocal axes of the conventional cell.", "The remaining notes are on the crystal's structure and ground state.", "Without spin–orbit coupling, the gap in r²SCAN+rVV10 of a halide of Tl or Pb is typically about 10% too narrow.", "With spin–orbit coupling a gap in r²SCAN+rVV10 is usually too narrow, so it needn't be nearer the real one than the gap without."], "caution": "The crystal's structure or ground state is in some doubt; see the notes after the results.", "structure": {"cell": {"a": 17.854, "b": 4.531, "c": 7.722, "beta": 87.38}, "sites": [["Sr", "2a", 0, 0, 0], ["Pb", "4i", 0.3517, 0, 0.5938], ["Br", "4i", 0.1577, 0, 0.143], ["Br", "4i", 0.1878, 0, 0.656], ["Br", "4i", 0.52, 0, 0.7382]], "relaxed_in": "r²SCAN+rVV10", "starting_structure": "a calculated one from the Alexandria database"}, "values": {"r²SCAN_gap_without_the_coupling_eV": 3.5, "r²SCAN_gap_with_the_coupling_eV": 2.87, "valence_top_at": "near k = (1, 0.17, 0.5)", "conduction_bottom_at": "zone-boundary point k = (0, 0, 0.5)", "valence_spin_splitting_meV": 0, "valence_spin_splitting_coefficient_α_eV_Å": 0, "conduction_spin_splitting_meV": 0, "conduction_spin_splitting_coefficient_α_eV_Å": 0}, "ground_state": {"method": "r²SCAN+rVV10", "program": "dft", "energy_above_hull_meV_per_atom": 30, "magnetic_order": "none"}, "notes_on_the_results": {"notes": ["Without the coupling, neither edge is a threefold level that lies clear of the other bands, so no split-off energy is given.", "The remaining notes are on the crystal's structure and ground state.", "The crystal's relaxation moved far from the starting structure.", "The crystal's strongest bonds, judged by their lengths, formed layers before its relaxation, and now form a three-dimensional network."]}, "run_times": {"this_property": ["r²SCAN single point, 2 runs (9 atoms): 5 s (36 k-points) and 13 s (150 k-points) on 4 vCPUs (Intel Xeon).", "r²SCAN single point with band energies (9 atoms, 36 k-points, bands at 79 k-points): 7 s on 16 vCPUs (Intel Xeon).", "r²SCAN single point with band energies (9 atoms, 36 k-points, bands at 41 k-points): 8 s on 4 vCPUs (AMD EPYC).", "r²SCAN+SOC single point with band energies (9 atoms, 36 k-points, with a search for the band edges over many further k-points): 4 s on 16 vCPUs (AMD EPYC).", "Together these used 4.7 vCPU-minutes."]}}